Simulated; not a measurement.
{"formula": "Cr2O(PO4)", "space_group": "C2/c", "property": "a calculation that gave no result", "of": {"calculation": "magnetocrystalline anisotropy", "settings": {"functional": "r2SCAN", "self-consistent": false}}, "method": {"name": "magnetocrystalline anisotropy, for the crystal as relaxed in r²SCAN+U (U = 1 eV on Cr)", "program": "dft"}, "notes": ["The remaining notes are on the crystal's structure and ground state.", "In our tests on oxides, the gap in r²SCAN with a U missed measured ones by 0.5 eV on average, and was about as often too wide as too narrow.", "r²SCAN+U can choose the wrong magnetic order, or give one to a crystal that really has none."], "structure": {"cell": {"a": 7.382, "b": 8.049, "c": 6.98, "beta": 120.32}, "sites": [["Cr", "4a", 0, 0, 0], ["Cr", "4c", 0.25, 0.25, 0], ["P", "4e", 0, 0.4021, 0.25], ["O", "4e", 0, 0.8639, 0.25], ["O", "8f", 0.0472, 0.2906, 0.1046], ["O", "8f", 0.1902, 0.4807, 0.8785]], "relaxed_in": "r²SCAN+U (U = 1 eV on Cr)", "starting_structure": "a calculated one from the Materials Project"}, "ground_state": {"method": "r²SCAN+U", "program": "dft", "energy_above_hull_meV_per_atom": 40, "magnetic_order": "antiferromagnetic"}, "notes_on_the_results": {"notes": ["The anisotropy is not settled, since the spins' response to spin–orbit coupling comes out unstable. An unstable response may be the method's fault, or the calculated collinear order may be no minimum."]}, "run_times": {"this_calculation": ["r²SCAN single point with force-theorem magnetic anisotropy, stopped by an error, 3 runs (16 atoms, 60 k-points, spin-polarised): 26 to 59 s each on 16 vCPUs (AMD EPYC), summing to 2.0 min."]}}